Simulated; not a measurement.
{"formula": "Sr2TbCu2GaO7", "space_group": "Ima2", "property": "spontaneous polarisation and its reversal", "method": {"name": "r²SCAN, by the Berry phase along a path from a relaxed non-polar structure, at 0 K", "program": "Our DFT code, with our own scripts for that structure, the path, the branch and the barrier", "known_error": "In our tests on 22 ferroelectric phases, the polarisation at 0 K was typically 28% from the one measured at finite temperature and usually too high, by half or more in all five with barriers under 5 meV per atom. At worst it was 6.6 times the measured one in SrBi₂Ta₂O₉ and 3.5 times in Sn₂P₂S₆, or 1.9 and 2.3 times other published values, which we took up only after seeing those misses. No measurement tests the barrier or the field."}, "notes": ["The polarisation is the change from the reference, a non-polar structure halfway to the reversed crystal, on the one branch that the Berry phase follows over 6 points of a path from there to the crystal, which are interpolated and not relaxed. It is the charge that this route carries, and one that moves other atoms, or turns whole molecules, can give another size or the opposite sign.", "The reference was relaxed with its symmetry held, and is given with its own axes, origin and order of sites.", "The shifts of the crystal's sites run from the reference to the crystal, and are measured from the mean of the O atoms.", "The reference is the top of the path. Another route could be easier.", "The ideal field comes from the path's steepest slope of the energy against the polarisation, with the whole crystal turning over at once. Real crystals switch at far lower fields, by moving the walls between domains, if they don't break down first.", "References were sought only in the crystal's primitive cell. An antipolar order that needs a larger cell wasn't tried, and could lie far lower, even below the crystal.", "The tests that give the known error had no compound of Tb.", "The remaining notes are on the crystal's structure and ground state.", "Tb is calculated as trivalent, with its 4f electrons held in the core, so their moment and levels are left out. Its PAW file is pslibrary's, regenerated with an added f projector that was set by agreement with VASP.", "Tb's filled 4f level can really lie above the anions' bands, and narrow the gap greatly.", "r²SCAN can choose the wrong magnetic order, or give one to a crystal that really has none."], "caution": "The crystal's structure or ground state is in some doubt; see the notes after the results.", "structure": {"cell": {"a": 22.905, "b": 5.469, "c": 5.374}, "sites": [["Sr", "8c", 0.151, 0.0155, 0], ["Tb", "4a", 0, 0, 0.0025], ["Cu", "8c", 0.0715, 0.5007, 0.0029], ["Ga", "4b", 0.25, 0.57, 0.9603], ["O", "4b", 0.25, 0.6176, 0.6104], ["O", "8c", 0.0624, 0.2473, 0.2503], ["O", "8c", 0.0647, 0.7518, 0.7548], ["O", "8c", 0.1761, 0.042, 0.5244]], "relaxed_in": "r²SCAN", "starting_structure": "a calculated one from the Materials Project"}, "values": {"spontaneous_polarisation_μC_per_cm2": 22.9, "switching_barrier_upper_bound_meV_per_atom": 42.9, "polar_well_depth_upper_bound_meV_per_atom": 42.9, "ideal_switching_field_upper_bound_MV_per_cm": 36.3, "its_components_along_the_axes_μC_per_cm2": {"c": -22.9}, "quanta_between_branches_μC_per_cm2": {"c": 25.6}, "shifts_along_the_polarisation_Å": {"Sr": 0.13, "Tb": 0.12, "Cu": 0.11, "Ga": 0.34, "O1": -0.46, "O2": 0.13, "O3": 0.1, "O4": 0.0}, "reference_band_gap_eV": 0.43, "reference_energy_above_the_crystal_meV_per_atom": 42.9, "reference_structure": {"space_group": "Imma", "cell": {"a": 5.331, "b": 23.078, "c": 5.481}, "sites": [["Sr", "8h", 0, 0.1505, 0.0156], ["Tb", "4a", 0, 0, 0], ["Cu", "8h", 0, 0.0707, 0.5009], ["Ga", "4e", 0, 0.25, 0.5709], ["O", "4e", 0, 0.25, 0.9042], ["O", "8g", 0.25, 0.0622, 0.25], ["O", "8g", 0.25, 0.564, 0.25], ["O", "8h", 0, 0.1758, 0.4641]]}}, "ground_state": {"method": "r²SCAN", "program": "our DFT code", "energy_above_hull_meV_per_atom": 0, "magnetic_order_without_4f_moments": "antiferromagnetic"}, "notes_on_the_results": {"notes": ["The path has a gap at every point that was calculated.", "Another reference, in space group P4/mmm, lies 125 meV per atom above the crystal. Its unrelaxed path's barrier is 125 meV per atom. It gives the same polarisation.", "The remaining notes are on the crystal's structure and ground state.", "Without a U, the gap in r²SCAN of a compound with moments on an open d shell can be several times too narrow."]}, "run_times": {"this_property": ["Our DFT code, r²SCAN relaxation, 2 runs (26 atoms, 64 k-points, spin-polarised): 38 s (7 steps) and 53 s (8 steps) on 16 vCPUs (AMD EPYC).", "Our DFT code, r²SCAN single point, 2 runs (26 atoms, 147 k-points, spin-polarised): 17 to 41 s each on 16 vCPUs (AMD EPYC).", "Our DFT code, r²SCAN single point with band energies, 12 runs (26 atoms, 147 k-points, spin-polarised): from 22 s (bands at 25 k-points) to 88 s (bands at 95 k-points) on 16 vCPUs (AMD EPYC), summing to 8.1 min.", "Our DFT code, r²SCAN single point with Berry-phase polarisation, 12 runs (26 atoms, 5×5×5 k-mesh, spin-polarised): 20 to 48 s each on 16 vCPUs (AMD EPYC), summing to 7.9 min.", "Together these used 4.9 vCPU-hours."]}}